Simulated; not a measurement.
{"formula": "Sr2MnPt4Sn3", "space_group": "P-4m2", "property": "relaxed structure and formation energy", "method": {"name": "r²SCAN", "program": "our DFT code", "known_error": "On magnetic metals in our tests, it missed measured formation enthalpies by 0.08 eV per atom and volumes by 2% on average. Its competing phases and elements may have used any of our builds. Put on one zero, their energies agreed within 0.13 meV per atom in nine of ten, but about one magnetic run in fifty ended in another state."}, "notes": ["A learned potential took the relaxation's first steps, and DFT finished it. No distortion of lower symmetry was looked for, except any that an order of spins or orbitals brings, so the crystal may be unstable against one.", "The values with spin–orbit coupling rest on a further run, with no atom moved and the spins started along c. All the others leave it out. In our tests on six compounds, our DFT code and VASP differed by 0.01 eV per atom on average in the coupling's effect on the formation energy.", "The hull is built from a list of measured and predicted phases of these elements, in the same method. Most of those were relaxed by a learned potential and then loosely by DFT, which in a few left the potential's cell as it was.", "In our tests the cohesive energies of 22 transition metals missed by 0.4 eV per atom on average, and a compound carries its elements' errors in proportion.", "The states at the Fermi level are averaged over about 0.1 eV.", "A label such as Pt1 counts that element's sites, in the structure's order.", "Our list of phases has no other structure of this formula, so none was compared.", "r²SCAN puts grey tin, the reference for Sn, about 0.1 eV per atom too far below white tin, the metal (against the real difference in Mehl et al., arXiv:2010.07168). So a metal's formation energy can be about 0.1 eV too high for each Sn atom, as our fit to measured intermetallics also finds, with a wide scatter. That changes its energy above the hull only where elemental Sn is a competing phase.", "r²SCAN can give a metal moments that are too large, or that the real one lacks, and can choose the wrong order."], "values": {"formation_energy_eV_per_atom": -0.82, "energy_above_hull_meV_per_atom": 43, "cohesive_energy_eV_per_atom": 4.75, "band_gap_eV": 0.0, "states_at_fermi_level_per_eV_per_atom": 0.43, "unenhanced_sommerfeld_coefficient_mJ_per_K2_per_mol_of_atoms": 1.02, "density_g_per_cm3": 10.04, "volume_Å3_per_atom": 22.61, "magnetic_order": "antiferromagnetic", "kind_of_order_is_decided_in_this_method": true, "net_moment_μB_per_formula_unit": 0.0, "formation_energy_with_spin_orbit_eV_per_atom": -0.789, "band_gap_with_spin_orbit_eV": 0.0, "states_at_fermi_level_with_spin_orbit_per_eV_per_atom": 0.44, "dimensions_of_bonding": 3, "is_polar": false, "nearest_neighbours_Å": {"Pt–Sn": 2.64, "Mn–Pt": 2.66, "Sr–Pt": 3.48}, "neighbours": {"Sr": "8 Pt (4 at 3.48 and 4 at 3.54 Å), 6 Sn (4 at 3.50 and 2 at 3.55 Å) and 2 Mn at 3.55 Å [1 more Sn at 3.95 Å]", "Mn": "4 Pt at 2.66 Å, 4 Sn at 3.26 Å and 4 Sr at 3.55 Å [distorted cuboctahedron]", "Pt1 and Pt2": "4 Sn at 2.67 Å, 4 Pt at 3.26 Å and 4 Sr at 3.48 Å", "Pt3": "3 Sn (1 at 2.64 and 2 at 2.66 Å), 2 Mn at 2.66 Å and 4 Sr at 3.54 Å", "Sn1": "4 Pt at 2.66 Å, 4 Mn at 3.26 Å and 4 Sr at 3.55 Å [distorted cuboctahedron]", "Sn2": "5 Pt (1 at 2.64 and 4 at 2.67 Å) and 4 Sr at 3.50 Å [1 more Sr at 3.95 Å]"}, "lowest_mixture_of_other_formulas": [{"formula": "SrPt2Sn2", "space_group": "P2_1/m", "share_of_atoms": 0.5, "formation_energy_eV_per_atom": -0.862, "structure_is_from": "OQMD"}, {"formula": "SrPtSn", "space_group": "Pnma", "share_of_atoms": 0.3, "formation_energy_eV_per_atom": -0.934, "structure_is_from": "the Materials Project"}, {"formula": "MnPt", "space_group": "P4/mmm", "share_of_atoms": 0.2, "formation_energy_eV_per_atom": -0.76, "structure_is_from": "the Materials Project"}], "energy_above_that_mixture_meV_per_atom": 43}, "structure": {"cell": {"a": 4.617, "c": 10.61}, "sites": [["Sr", "2g", 0, 0.5, 0.254], ["Mn", "1a", 0, 0, 0], ["Pt", "1c", 0.5, 0.5, 0.5], ["Pt", "1d", 0, 0, 0.5], ["Pt", "2g", 0, 0.5, 0.8755], ["Sn", "1b", 0.5, 0.5, 0], ["Sn", "2g", 0, 0.5, 0.6268]], "relaxed_in": "r²SCAN", "before_relaxation": {"source": "a calculated one from the Alexandria database", "space_group": "P-4m2", "cell": {"a": 4.578, "c": 10.973}, "sites": [["Sr", "2g", 0, 0.5, 0.2511], ["Mn", "1a", 0, 0, 0], ["Pt", "1c", 0.5, 0.5, 0.5], ["Pt", "1d", 0, 0, 0.5], ["Pt", "2g", 0, 0.5, 0.8706], ["Sn", "1b", 0.5, 0.5, 0], ["Sn", "2g", 0, 0.5, 0.6282]]}}, "notes_on_the_results": {"notes": ["The formation energy is relative to fcc Sr (ferromagnetic in r²SCAN, unlike the real metal; the moments lower that metal by about 8 meV per Sr atom), antiferromagnetic δ-Mn (lower in r²SCAN than its usual form), fcc Pt and grey Sn."]}, "run_times": {"relaxation_and_ground_state": ["The learned potential PET-OMat, first guess at the structure, which DFT may not use (10 atoms): 16 s on 4 vCPUs (Intel Xeon).", "Our DFT code, r²SCAN single point, 5 runs (spin-polarised): from 11 s (10 atoms, 50 k-points) to 40 s (20 atoms, 72 k-points, light settings) on 4 vCPUs (AMD EPYC), summing to 2.3 min.", "Our DFT code, r²SCAN single point, 4 runs (spin-polarised): from 18 s (20 atoms, 72 k-points, light settings) to 43 s (20 atoms, 243 k-points) on 16 vCPUs (AMD EPYC), summing to 1.7 min.", "Our DFT code, r²SCAN relaxation, 3 runs (spin-polarised): from 20 s (10 atoms, 196 k-points, 6 steps) to 88 s (20 atoms, 243 k-points, 5 steps) on 16 vCPUs (AMD EPYC), summing to 2.5 min.", "Our DFT code, r²SCAN single point with band energies (20 atoms, 243 k-points, bands at 60 k-points, spin-polarised): 79 s on 16 vCPUs (AMD EPYC).", "Our DFT code, r²SCAN single point with density of states (20 atoms, 75 k-points, 600-point k-mesh for the density of states, spin-polarised): 54 s on 16 vCPUs (AMD EPYC).", "Our DFT code, r²SCAN+SOC single point with density of states (20 atoms, 75 k-points, 600-point k-mesh for the density of states): 1.9 min on 16 vCPUs (AMD EPYC).", "Together these used 2.4 vCPU-hours."]}}